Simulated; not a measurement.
{"formula": "Ca5Pt2Sn5", "space_group": "C2/m", "property": "plasma frequency and Fermi velocity", "method": {"name": "r²SCAN", "program": "The DFT code and BoltzTraP2 26.3.1", "known_error": "In our tests on 28 metals, its plasma frequencies missed the measured ones by 13% in the median and were mostly too high, most of all in the magnets Fe and FeSn, at 1.7 and 2.6 times the measured."}, "notes": ["BoltzTraP2 interpolated the bands from 1453 irreducible k-points. The sums over the Fermi surface are at 300 K, without spin–orbit coupling. The plasma frequency is Drude's, unscreened. All electrons are taken to have one mean free path λ, which isn't calculated. Correlations that make electrons heavier are left out."], "structure": {"cell": {"a": 16.326, "b": 4.735, "c": 10.245, "beta": 128.79}, "sites": [["Ca", "2a", 0, 0, 0], ["Ca", "4i", 0.1399, 0, 0.8442], ["Ca", "4i", 0.1581, 0, 0.4907], ["Pt", "4i", 0.3417, 0, 0.9038], ["Sn", "2d", 0, 0.5, 0.5], ["Sn", "4i", 0.2498, 0, 0.2506], ["Sn", "4i", 0.4728, 0, 0.7772]], "relaxed_in": "r²SCAN", "starting_structure": "a calculated one from the Alexandria database"}, "values": {"plasma_frequency_eV": 3.35, "rms_fermi_velocity_1e5_m_per_s": 4.61, "resistivity_times_mean_free_path_1e-16_ohm_m2": 22.2, "lowest_plasma_frequency_eV": 2.92, "highest_plasma_frequency_eV": 3.84, "resistivity_times_mean_free_path_along_best_axis_1e-16_ohm_m2": 17.3, "resistivity_times_mean_free_path_along_worst_axis_1e-16_ohm_m2": 26.6}, "ground_state": {"method": "r²SCAN", "program": "dft", "energy_above_hull_meV_per_atom": 104, "magnetic_order": "none"}, "notes_on_the_results": {"notes": ["The plasma frequency is 3.84 eV along b, 3.24 at 25° from the normal to the ab plane and 2.92 at 5° from [10−1], with a root mean square of 3.35. On their own k-mesh, these sums have 0.52 states per eV and atom at the Fermi level.", "The resistivity times λ is 17.3 × 10⁻¹⁶ Ω m² along b, 25.1 at 6° from the normal to the ab plane and 26.6 at 6° from a, with a harmonic mean of 22.2."]}, "run_times": {"this_property": ["r²SCAN single point with band energies, 7 runs (12 atoms, 135 k-points): from 9 s (bands at 72 k-points) to 99 s (bands at 1,453 k-points) on 16 vCPUs, summing to 5.7 min.", "BoltzTraP2, band interpolation and Boltzmann transport, 4 runs (12 atoms, 6 bands): from 3 s (72 irreducible k-points) to 11 s (1,453 irreducible k-points) on 4 vCPUs (AMD EPYC), summing to 23 s.", "Together these used 93 vCPU-minutes."]}}